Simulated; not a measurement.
{"formula": "Ag2CoV2Te6", "space_group": "C2/m", "property": "band gap", "method": {"name": "HSE06, without phonons or spin–orbit coupling", "program": "dft", "known_error": "In our tests HSE06 left no gap in two magnets that are measured to have one of about 1 eV or more."}, "notes": ["The calculation keeps the crystal's symmetry, so it could miss a gap that needs orbitals or charges to order, or atoms to pair.", "The remaining notes are on the crystal's structure and ground state.", "r²SCAN+rVV10 can give a metal moments that are too large, or that the real one lacks, and can choose the wrong order."], "caution": "The crystal's structure or ground state is in some doubt; see the notes after the results.", "structure": {"cell": {"a": 6.618, "b": 11.197, "c": 7.709, "beta": 87.26}, "sites": [["Ag", "4g", 0, 0.1346, 0], ["Co", "2c", 0, 0, 0.5], ["V", "4h", 0, 0.3536, 0.5], ["Te", "4i", 0.2936, 0, 0.7206], ["Te", "8j", 0.166, 0.1656, 0.309]], "relaxed_in": "r²SCAN+rVV10", "starting_structure": "a calculated one from the Alexandria database"}, "values": {"band_gap_eV": 0.0}, "ground_state": {"method": "r²SCAN+rVV10", "program": "dft", "energy_above_hull_meV_per_atom": 132, "band_gap_eV": 0.0, "band_gap_with_spin_orbit_eV": 0.0, "magnetic_order": "ferromagnetic", "kind_of_order_is_decided_in_this_method": false}, "notes_on_the_results": {"notes": ["Neither spin has a gap at the Fermi level in HSE06.", "The remaining notes are on the crystal's structure and ground state.", "The magnetic order is undecided, since the lowest states are too close to rank with confidence."]}, "run_times": {"this_property": ["HSE06 single point with band energies, 2 runs (11 atoms, 48 k-points, bands at 6 k-points, spin-polarised): 1.7 to 2.1 min each on 16 vCPUs.", "PBEsol+U single point, 6 runs (11 atoms, 12 k-points, spin-polarised): 8 to 25 s each on 4 vCPUs, summing to 91 s.", "PBEsol+U search for the lowest filling of the orbitals (11 atoms, 12 k-points, spin-polarised, light settings): 1.7 min on 4 vCPUs (AMD EPYC).", "Together these used 75 vCPU-minutes."]}}